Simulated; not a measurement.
{"formula": "MgZn5Al", "space_group": "Pnma", "property": "electric field gradients and quadrupole couplings", "method": {"name": "r²SCAN", "program": "dft", "known_error": "In our tests on 74 crystals, 83 quadrupole couplings of various elements lay typically 10% from the measured ones, and within 25% four times in five, though small ones can be far off."}, "notes": ["The gradients are for atoms at rest. Vzz is the tensor's principal value of largest size. A coupling is the size of eQVzz/h, for the isotope's tabulated quadrupole moment Q (Stone, IAEA, INDC(NDS)-0833, 2021). A site's number counts its element's sites in the structure's order.", "At Mg, Zn1, Zn2, Zn3 and Zn4, a coarser mesh of k-points may change the gradient by up to a quarter, or by 0.04 × 10²¹ V/m² where it is small."], "caution": "Some of these results are doubtful; see the notes after them.", "values": {"sites": {"Mg": {"Vzz_1e21_V_per_m2": 0.62, "asymmetry": 0.04, "isotope": "25Mg", "quadrupole_coupling_size_MHz": 2.98, "highest_NQR_line_MHz": 0.894}, "Zn1": {"Vzz_1e21_V_per_m2": -3.21, "asymmetry": 0.53, "isotope": "67Zn", "quadrupole_coupling_size_MHz": 9.46, "highest_NQR_line_MHz": 2.7}, "Zn2": {"Vzz_1e21_V_per_m2": -3.15, "asymmetry": 0.33, "isotope": "67Zn", "quadrupole_coupling_size_MHz": 9.3, "highest_NQR_line_MHz": 2.73}, "Zn3": {"Vzz_1e21_V_per_m2": 3.52, "asymmetry": 0.86, "isotope": "67Zn", "quadrupole_coupling_size_MHz": 10.4, "highest_NQR_line_MHz": 2.81}, "Zn4": {"Vzz_1e21_V_per_m2": -1.29, "asymmetry": 0.97, "isotope": "67Zn", "quadrupole_coupling_size_MHz": 3.81, "highest_NQR_line_MHz": 1.01}, "Al": {"Vzz_1e21_V_per_m2": -1.45, "asymmetry": 0.3, "Vzz_axis": "at 22° to its shortest bond (to Zn)", "isotope": "27Al", "quadrupole_coupling_size_MHz": 5.13, "highest_NQR_line_MHz": 1.51}}}, "structure": {"cell": {"a": 8.198, "b": 5.123, "c": 10.467}, "sites": [["Mg", "4c", 0.2419, 0.25, 0.0632], ["Zn", "4c", 0.0981, 0.25, 0.5189], ["Zn", "4c", 0.1889, 0.25, 0.7553], ["Zn", "4c", 0.4412, 0.25, 0.5901], ["Zn", "8d", 0.0637, 0.0085, 0.309], ["Al", "4c", 0.3627, 0.25, 0.3581]], "relaxed_in": "r²SCAN", "starting_structure": "a calculated one from the Alexandria database"}, "ground_state": {"method": "r²SCAN", "program": "dft", "energy_above_hull_meV_per_atom": 46, "magnetic_order": "none"}, "notes_on_the_results": {"notes": ["By Löwdin's projections, Al's p orbital along the axis of Vzz holds 1.20 electrons, and the two across it 1.14 each on average. These counts move charge from anions to cations, so they compare only between sites with like neighbours, and to about 0.03 electron. In our tests an imbalance of under 0.2 electron followed the gradient poorly.", "Where the asymmetry is near 1, Vzz's sign and axis say little."]}, "run_times": {"this_property": ["r²SCAN single point with electric field gradients, 2 runs (28 atoms): 22 s (120 k-points) and 23 s (240 k-points) on 16 vCPUs (Intel Xeon).", "r²SCAN single point (28 atoms, 200 k-points): 42 s on 16 vCPUs (Intel Xeon).", "Together these used 23 vCPU-minutes."]}}